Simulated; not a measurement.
{"reaction": "NiHCl → Ni + HCl", "what": "Reductive elimination of H–Cl from chlorohydridonickel, in the gas", "about": "Each species is calculated as one uncharged molecule in vacuum, in its lowest form found, whatever its form in a real solid, liquid or vapour. Molecules are chosen to fill series, and some have never been made.", "series": ["Reductive elimination of H–Cl from MHCl, in the gas", "Reductive elimination of H–X from NiHX, in the gas"], "method": {"program": "The DFT code, in Gaussian basis sets, with all electrons and scalar relativity (X2C).", "structures": "Shapes, conformers and spins were searched with the learned potential OrbMol-v2. The lowest few of each spin were then relaxed in PBE0-D3(BJ), which also gave the harmonic vibrations. That used x2c-TZVPPall on C and H, and the energies' basis on other atoms.", "energies": "Single points on those structures, each with a search for lower electronic states, in x2c-TZVPPall (quadruple zeta from K on) with added diffuse functions, and with no counterpoise correction. Open shells are unrestricted, and so is a singlet where that lowers it. Each species has the spin that is lowest in ωB97M-V, which is the main method. ωB97M(2) is a double hybrid. Its second-order term can fail badly for a partly filled d shell, above all in the first row.", "CCSD(T)": "On restricted Hartree–Fock orbitals, in x2c-TZVPPall, plus MP2's change on going to x2c-QZVPPall with added diffuse functions. Hf to Hg instead have cc-pwCVTZ-PP and cc-pwCVQZ-PP, with core potentials. The valence is correlated, with any shells just under it, and the rest is frozen. It isn't extrapolated to a complete basis. Where CCSD(T)'s reference wasn't Hartree–Fock's lowest determinant, both runs of MP2 kept that reference, by maximum overlap. ", "thermal_terms": "An ideal gas at 1 bar, of rigid rotors with PBE0-D3(BJ)'s unscaled harmonic vibrations. The entropy of modes under about 100 cm⁻¹ is damped by Grimme's formula. Only one conformer counts, so entropies and free energies of floppy molecules are rough. All the methods share these terms, and the spin–orbit shift.", "charges_and_bond_orders": "Intrinsic charges and spin populations come from the DFT code's own form of intrinsic atomic orbitals, and bond orders are Wiberg–Mayer indices in similar orbitals.", "spin_orbit_coupling": "Only degenerate radicals' first-order lowering is counted, from their PBE0 orbitals, or for a free atom from the DFT code's built-in PBE atom."}, "check_against_measurements": "This reaction counts as unchecked, as the check had too few cases like it. On 16 measured enthalpies of reductive elimination (of H2, CH4, SiH4 or a halogen, mostly from groups 13 and 14), ωB97M-V is off by a mean of 11 kJ/mol (3.7%), and passes the marks that were set beforehand.", "check_of_the_search": "Of 139 random reactions that were searched again, with 2.5 times the effort and other random starts, 0 of 263 species and 2 of 32 saddles came out over 4 kJ/mol lower. The largest fall in a barrier was 41 kJ/mol (13%). The reaction enthalpies moved by a mean of 0.1 kJ/mol (0.04%). That leaves out 1 whose repeat hadn't ended.", "doubts": ["Some of these results are doubtful; see the notes after them."], "products_less_reactants": {"enthalpy_at_298_K_kJ_per_mol": {"ωB97M-V": 170.0, "PBE0-D3(BJ)": 174.8, "r²SCAN-D4": 206.3, "ωB97M(2)": 182.1, "CCSD(T)": 170.8}, "agreement": "The 5 values agree on its sign. They span 36 kJ/mol, or 21% of ωB97M-V's.", "its_parts_kJ_per_mol": {"ωB97M-V electronic energy": 172.1, "spin–orbit shift": -7.2, "PBE0-D3(BJ) zero-point energy": 1.9, "heating to 298 K": 3.2}, "PBE0-D3(BJ)_entropy_at_298_K_J_per_mol_K": 95, "ωB97M-V_Gibbs_energy_at_1_bar_kJ_per_mol": {"298 K": 142, "500 K": 122, "700 K": 103}, "D3(BJ)_dispersion's_part_of_PBE0's_value_kJ_per_mol": 3.0}, "barrier": {"path": "One step, in the reactant's spin, in which a hydrogen moves from the centre to the ligand, which leaves. No other mechanism was searched, and one may be faster.", "search": "It's the lowest found in 16 tries with the learned potential OrbMol-v2, refined in PBE0-D3(BJ). It was followed downhill to both sides in PBE0-D3(BJ) too.", "check_against_measurements": "This reaction counts as unchecked, as the check had too few cases like it. A check on 9 measured activation energies (of β-hydride elimination from alkyls of B, Al and Ga, and of the decay of SiH4, Si2H6 and GeH4) missed its marks, as only 5 gave a saddle in PBE0. With ωB97M-V added for such saddles, 9 of the same cases give one, and ωB97M-V is off by a mean of 10 kJ/mol (6.3%), and most on Si2H6, whose saddle lies under its products. Its changes between like molecules are 83% off, and too few are clear for a verdict.", "from_the_separate_reactants_to_the_saddle_without_tunnelling": {"enthalpy_at_298_K_kJ_per_mol": {"ωB97M-V": 179.8, "PBE0-D3(BJ)": 156.7, "r²SCAN-D4": 156.1, "ωB97M(2)": 148.7, "CCSD(T)": 166.0}, "agreement": "The 5 values agree on its sign. They span 31 kJ/mol, or 17% of ωB97M-V's.", "its_parts_kJ_per_mol": {"ωB97M-V electronic energy": 185.4, "spin–orbit shift": 0.0, "PBE0-D3(BJ) zero-point energy": -4.8, "heating to 298 K": -0.8}, "PBE0-D3(BJ)_entropy_at_298_K_J_per_mol_K": 0, "ωB97M-V_Gibbs_energy_at_1_bar_kJ_per_mol": {"298 K": 180, "500 K": 180, "700 K": 181}, "D3(BJ)_dispersion's_part_of_PBE0's_value_kJ_per_mol": -0.3}, "saddle_in_PBE0-D3(BJ)": {"imaginary_wavenumber_cm⁻¹": 508, "breaking": [{"bond": "Ni–H", "length_Å": 1.546, "order": 0.49}, {"bond": "Ni–Cl", "length_Å": 2.294, "order": 0.41}], "forming": [{"bond": "Cl–H", "length_Å": 1.57, "order": 0.5}], "moving_hydrogen's_intrinsic_charge_e": 0.08, "centre's_intrinsic_charge_e": 0.33, "atoms_Å": "Ni 0.000 0.000 0.000; H -1.157 -0.857 -0.562; Cl -0.251 -1.666 -1.557"}}, "rates": {"method": "Transition-state theory for this one path, with no tunnelling or recrossing. It's capped where the step or its reverse would outrun the collisions of hard spheres 5 Å across. It's the forward rate alone, in the high-pressure limit, so a small molecule at a reactor's pressure can be far slower, and a surface far faster. The rates aren't checked against measurements, and an error of 10 kJ/mol changes one 8-fold at 300 °C. The methods share their entropies, whose error can be tenfold too, and isn't in the spread.", "200 °C": {"log10_of_the_rate_per_s": {"ωB97M-V": -6.9, "PBE0-D3(BJ)": -4.4, "r²SCAN-D4": -7.9, "ωB97M(2)": -5.2, "CCSD(T)": -5.3}, "spread_across_methods_in_powers_of_ten": 3.5, "in_ωB97M-V": {"set_by": "the saddle", "ΔH_kJ_per_mol": 179, "log10_of_the_prefactor_of_exp(−ΔH/RT)_per_s": 12.9}}, "300 °C": {"log10_of_the_rate_per_s": {"ωB97M-V": -3.3, "PBE0-D3(BJ)": -1.2, "r²SCAN-D4": -3.9, "ωB97M(2)": -1.7, "CCSD(T)": -2.1}, "spread_across_methods_in_powers_of_ten": 2.7, "in_ωB97M-V": {"set_by": "the saddle", "ΔH_kJ_per_mol": 178, "log10_of_the_prefactor_of_exp(−ΔH/RT)_per_s": 12.9}}, "400 °C": {"log10_of_the_rate_per_s": {"ωB97M-V": -0.9, "PBE0-D3(BJ)": 0.9, "r²SCAN-D4": -1.2, "ωB97M(2)": 0.7, "CCSD(T)": 0.2}, "spread_across_methods_in_powers_of_ten": 2.1, "in_ωB97M-V": {"set_by": "the saddle", "ΔH_kJ_per_mol": 177, "log10_of_the_prefactor_of_exp(−ΔH/RT)_per_s": 12.9}}}, "species": [{"species": "NiHCl", "name": "chlorohydridonickel", "formula": "HClNi", "spin": "triplet", "⟨S²⟩_in_ωB97M-V": 2.006, "spins_tried": ["singlet", "triplet"], "electronic_energies_of_other_low_spins_over_this_one_kJ_per_mol": {"broken-symmetry singlet (a mixture of spins, with ⟨S²⟩ = 0.80 in ωB97M-V)": {"ωB97M-V": 49.5, "PBE0-D3(BJ)": 50.9, "r²SCAN-D4": 46.9, "ωB97M(2)": 26.2}}, "starts_relaxed": {"by the learned potential": 18, "by DFT, until clearly higher": 6}, "in_PBE0-D3(BJ)": {"bonds_to_the_centre": [{"ligand": "H", "count": 1, "distances_Å": {"Ni–H": 1.51}, "bond_order": 0.73, "relaxed_force_constant_N_per_m": 218, "ligand's_intrinsic_charge_e": -0.39}, {"ligand": "Cl", "count": 1, "distances_Å": {"Ni–Cl": 2.105}, "bond_order": 0.55, "relaxed_force_constant_N_per_m": 228, "ligand's_intrinsic_charge_e": -0.65}], "angles_degrees": {"Cl–Ni–H": [152]}, "centre's_charge_e": {"intrinsic": 1.04, "Bader": 0.91}, "centre's_intrinsic_spin_population": 1.83, "dipole_moment_D": 2.24, "highest_filled_level_eV": -8.61, "orbital_gap_eV": 4.4, "zero_point_energy_kJ_per_mol": 16.0, "entropy_at_298_K_J_per_mol_K": 268, "strongest_harmonic_infrared_bands_[cm⁻¹,km/mol]": [[307, 54], [423, 66], [1945, 219]], "atoms_Å": "Ni 0.000 0.000 0.000; H -1.337 0.164 0.683; Cl 1.336 -1.048 -1.244"}}, {"species": "Ni", "name": "nickel atom", "formula": "Ni", "spin": "triplet", "⟨S²⟩_in_ωB97M-V": 2.003, "spins_tried": ["singlet", "triplet"], "electronic_energies_of_other_low_spins_over_this_one_kJ_per_mol": {"broken-symmetry singlet (a mixture of spins, with ⟨S²⟩ = 1.00 in ωB97M-V)": {"ωB97M-V": 23.7, "PBE0-D3(BJ)": 16.1, "r²SCAN-D4": 34.2, "ωB97M(2)": -5.8}}, "in_PBE0-D3(BJ)": {"centre's_intrinsic_spin_population": 2.0, "dipole_moment_D": 0.0, "highest_filled_level_eV": -5.44, "orbital_gap_eV": 2.81, "zero_point_energy_kJ_per_mol": 0.0, "entropy_at_298_K_J_per_mol_K": 176, "atoms_Å": "Ni 0.000 0.000 0.000"}}, {"species": "HCl", "name": "hydrogen chloride", "formula": "HCl", "smiles": "Cl", "spin": "singlet"}], "notes_on_the_results": {"doubts": ["The methods disagree on the spin of Ni: the broken-symmetry singlet (a mixture of spins, with ⟨S²⟩ = 1.00 in ωB97M-V) is lower in ωB97M(2). Every value is for the triplet.", "CCSD(T) is unsure for NiHCl, whose T1 diagnostic is 0.043.", "The DFT code warned of NiHCl in ωB97M-V (unstable start), so that method's value is less sure.", "The DFT code warned of NiHCl in ωB97M(2) (unstable start), so that method's value is less sure.", "The DFT code warned of NiHCl in r²SCAN-D4 (unstable start), so that method's value is less sure.", "CCSD(T) is unsure for the saddle, whose T1 diagnostic is 0.045.", "The DFT code warned of the saddle in CCSD(T) (reference not lowest), so that method's value is less sure."]}, "run_times": ["search over shapes, conformers and spins, with the learned potential OrbMol-v2, 2 runs (2 to 3 atoms): 9 to 13 s each on 4 vCPUs (AMD EPYC).", "PBE0-D3(BJ) relaxations and vibrations, in the DFT code, 3 runs (1 to 3 atoms): 4 to 594 s each on 4 vCPUs (AMD EPYC, Intel Xeon).", "single points in four functionals, with PBE0's charges and bond orders, in the DFT code, 6 runs (1 to 3 atoms): 8 to 98 s each on 4 vCPUs (AMD EPYC, Intel Xeon).", "CCSD(T) in a triple-zeta basis, and MP2 in a quadruple-zeta one, in the DFT code, 5 runs (1 to 3 atoms): 3 to 212 s each on 4 vCPUs (AMD EPYC, Intel Xeon).", "search for the saddle point, with the learned potential OrbMol-v2 (3 atoms): 37 s on 4 vCPUs (AMD EPYC).", "PBE0-D3(BJ) saddle search and vibrations, in the DFT code (3 atoms): 141 s on 4 vCPUs (AMD EPYC)."]}